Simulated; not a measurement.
{"subject": "A step of wet etching: the Si–O bond of Si(OH)₃–OSi(OH)₃, attacked in water by F⁻, with no further water molecules", "context": "The cluster is a free molecule that stands for one site of SiO₂, with no lattice to hold it. The etchant is met in ammonium fluoride and buffered HF. Clusters and etchants are crossed systematically, so this needn't be a workable etch, and one step's rate isn't a film's etch rate.", "cluster_smiles": "O[Si](O)(O)[O:2][Si:1](O)(O)O", "etchant_smiles": "[F-:3]", "numbered_atoms": "1 is the centre, 2 leaves it, and 3 or an atom like it attacks. Protons on N, O, S and halogens are free to move, so the names are of the starting forms.", "total_charge": -1, "method": {"search": "A learned potential (OrbMol-v2), with a correction for the solvent that we fitted to DFT, searched at random for the complexes, intermediates and saddles, with protons passing directly or by way of the other molecules. It kept only paths on which the named etchant breaks the named bond, though a water may bind the centre too, and which leave the cluster's other bonds whole. So an attack by another of the molecules, on another bond or on a capping group may be faster. Most of that search ran on a quicker network that we taught to copy the potential, which then refined the lowest. All structures are closed shells, so no path by way of radicals, or of the solid's own electrons and holes, was searched.", "structures_and_vibrations": "B3LYP-D4 in PySCF, in a C-PCM continuum of water with SMD's radii (but at least 2 Å for metals), then converged the lowest candidates, followed each saddle downhill to both its ends by relaxations in short steps, and gave the vibrations, by differences of its forces. Its basis is def2-SVP on H to F, and def2-TZVP on heavier atoms without the main groups' f functions, with diffuse functions on N, chalcogens and halogens. Every structure, vibration and energy here is from DFT or beyond. ", "energies": "Final energies are single points by PySCF, in the def2-TZVPD basis with density fitting, in SMD's continuum of water at 25 °C, with SMD18's radii for Br and I and at least 2 Å for each metal. Elements past Kr have def2's scalar-relativistic core potentials, and there is no other relativity, no spin–orbit coupling and no counterpoise correction. The second continuum is C-PCM, with 1.2 times the van der Waals radii (1.32 Å for H, and at least 2.4 Å for metals) and no surface tensions. The values in a vacuum are on the same structures. There most ions with two or more negative charges don't bind their last electrons, which only the basis holds in. CCSD(T) is a composite estimate of its basis limit in a vacuum, with ωB97M-V's solvation energy added: Hartree–Fock in quadruple zeta, MP2's correlation extrapolated from triple and quadruple zeta (both by PySCF), and Psi4's DLPNO-CCSD(T) less its local MP2 in triple zeta, with its normal cut-offs, but for a tight one on pairs and looser ones on triples. The bases are jun-cc-pV(n+d)Z for H, B to F and Al to Cl, cc-pwCVnZ for the d block, and aug-cc-pwCVnZ less its highest diffuse shell for the heavier p block, with core potentials from Cu on. The d block's outer cores and the heavier p block's d shells are correlated, and other cores are frozen. On 14 small reactions of ours, the local approximation was 0.014 eV (0.6% of their mean size) from canonical CCSD(T) on average, and at most 0.04 eV (3%), and bound every complex a little too weakly.", "charges_and_bond_orders": "Charges, Wiberg's bond orders (both in intrinsic atomic orbitals) and frontier levels are ωB97M-V's in SMD. Atoms are numbered by their lines in that point's own structure, and angles are in degrees.", "free_energies": "A free energy adds to each method's energy the zero-point and thermal terms of a rigid rotor and harmonic oscillator, with Grimme's free-rotor entropy for soft modes, at 1 mol/L. Each state is the lowest arrangement that was found for it, with no symmetry number or entropy of conformers, so values are for one bond. Changes of conformer and of hydrogen bonds, the moves of protons away from an intermediate's centre or within the reactants' and products' complexes, and a metal's uptake of water are all taken to be fast.", "barriers_and_rates": "The barrier is the largest rise in free energy along the path, from the separate reactants, their complex, or any intermediate that is reached before that rise's top. B3LYP-D4, with estimated thermal terms, judges which minima off the path are so reached. But where such a minimum seemed deep enough to raise the barrier, and its way in lay within about 30 kJ/mol of that top, ωB97M-V at 25 °C settles it for all methods. Every method's barrier is along the path that is lowest by ωB97M-V, which needn't be its own lowest. Rates are Eyring's, with no tunnelling or recrossing. The continuum is that of pure water at 25 °C at every temperature, which is a rough stand-in for a hot or concentrated bath, and its own entropy is counted in the energy. Bringing molecules together costs a gas's entropy here, so a barrier from the separate reactants probably grows too fast with temperature, by roughly 15 kJ/mol in 100 K, and these rates give no reliable activation energy."}, "known_errors": "These calculations missed their check against measurements, in every method. On 31 measured rates of molecules in water, ωB97M-V's barriers are 13 kJ/mol (17%) off on average, which is over a hundredfold in rate. It orders 49 of 53 clearly different pairs of molecules' rates rightly, but its differences are about as far off as the measured ones are large. Against 19 etch rates of Si, Ge and their compounds, each taken as one site's barrier, it's 27 kJ/mol (30%) off, and orders only 16 of 21 clear pairs rightly, so it doesn't predict selectivities. Its 22 activation energies are 30 kJ/mol (51%) too low on average. No molecule tested an oxidation, fluoride's attack on Si, or any bond of Si or Ge but Si–O, and nothing tested HfO₂, ZrO₂, a low-k film or any III–V compound but AlN. For Si–O bonds, ωB97M-V's barriers are 13 kJ/mol (19%) too high on average for four methylsiloxanes with H₃O⁺ and OH⁻, but 30 (30%) too low against six etch rates of silica. The continuum alone hydrates a small ion too weakly, so with few waters the separate reactants lie too high, by tens of kJ/mol where there are none, and the levels above them are too low. The barrier can still be much higher, with so little water to carry a proton or hydrate the group that leaves. In our own tests, three new searches in place of the one, with an earlier and less thorough way of following them up, moved 102 barriers by 4 kJ/mol (6%) on average, 13 of them by over 10, and by at most 26. Converging and vibrating the structures again in a triple-zeta basis on every atom moved 21 smaller cases' barriers by 1.2 kJ/mol (1.4%) on average, and by at most 4. The forces leave out the grid's response. Adding it, on a finer grid, moved 34 structures' free energies by 0.3 kJ/mol on average (0.4% of a typical barrier), and by at most 3.", "separate_reactants": {"about": "The zero of every level is the cluster alone at 1 mol/L, and the etchant together with its waters at 1 mol/L, each in the continuum.", "cluster": {"centre": "Si6", "centre's_charge": 1.98, "centre's_neighbours": [{"atoms": "Si6–O5", "group": "O(Si), which leaves", "length_ang": 1.624, "bond_order": 0.7, "charge": -1.03, "hydrogen_bonds_accepted": 0}, {"atoms": "Si6–O7", "group": "OH", "length_ang": 1.631, "bond_order": 0.75, "charge": -0.92, "hydrogen_bonds_accepted": 0, "angle_from_the_leaving_atom": 113}, {"atoms": "Si6–O8", "group": "OH", "length_ang": 1.633, "bond_order": 0.75, "charge": -0.92, "hydrogen_bonds_accepted": 0, "angle_from_the_leaving_atom": 106}, {"atoms": "Si6–O9", "group": "OH", "length_ang": 1.634, "bond_order": 0.76, "charge": -0.92, "hydrogen_bonds_accepted": 0, "angle_from_the_leaving_atom": 110}], "highest_filled_eV": -11.518, "lowest_empty_eV": 0.468}, "etchant_with_its_waters": {"molecules": "F⁻", "highest_filled_eV": -10.196}}, "mechanism": "associative: the centre takes a new group, and the bond breaks afterwards", "lowest_path_found": [{"point": "the reactants' complex", "molecules": "Si₂H₆O₇ + F⁻", "free_energy_at_25_C_kJ_per_mol": {"ωB97M-V": -64.5, "PBE0-D3(BJ)": -71.2, "r²SCAN-D4": -78.2, "LC-ωPBE-D3(BJ)": -61.3, "CCSD(T)": -66.6, "ωB97M-V in C-PCM": -64.1}, "energy_without_thermal_terms_by_ωB97M-V_kJ_per_mol": -94.8, "centre": "Si6", "centre's_charge": 1.96, "centre's_neighbours": [{"atoms": "Si6–O5", "group": "O(Si), which leaves", "length_ang": 1.628, "bond_order": 0.7, "charge": -1.03, "hydrogen_bonds_accepted": 0}, {"atoms": "Si6–O7", "group": "OH", "length_ang": 1.642, "bond_order": 0.73, "charge": -0.92, "hydrogen_bonds_accepted": 0, "angle_from_the_leaving_atom": 105}, {"atoms": "Si6–O8", "group": "OH", "length_ang": 1.618, "bond_order": 0.81, "charge": -0.97, "hydrogen_bonds_accepted": 0, "angle_from_the_leaving_atom": 112}, {"atoms": "Si6–O9", "group": "OH", "length_ang": 1.64, "bond_order": 0.74, "charge": -0.92, "hydrogen_bonds_accepted": 0, "angle_from_the_leaving_atom": 110}]}, {"point": "saddle 1", "what": "Between the two ends of its descents, Si6–F10 forms.", "unstable_mode_per_cm": "189i", "that_mode_mostly_changes": ["Si6–F10"], "free_energy_at_25_C_kJ_per_mol": {"ωB97M-V": -41.6, "PBE0-D3(BJ)": -38.9, "r²SCAN-D4": -50.0, "LC-ωPBE-D3(BJ)": -33.0, "CCSD(T)": -41.3, "ωB97M-V in C-PCM": -37.3}, "energy_without_thermal_terms_by_ωB97M-V_kJ_per_mol": -77.8, "centre": "Si6", "centre's_charge": 1.92, "centre's_neighbours": [{"atoms": "Si6–O5", "group": "O(Si), which leaves", "length_ang": 1.65, "bond_order": 0.67, "charge": -1.03, "hydrogen_bonds_accepted": 0}, {"atoms": "Si6–O7", "group": "OH", "length_ang": 1.659, "bond_order": 0.72, "charge": -0.93, "hydrogen_bonds_accepted": 0, "angle_from_the_leaving_atom": 115}, {"atoms": "Si6–O8", "group": "OH", "length_ang": 1.684, "bond_order": 0.66, "charge": -0.95, "hydrogen_bonds_accepted": 0, "angle_from_the_leaving_atom": 100}, {"atoms": "Si6–O9", "group": "OH", "length_ang": 1.655, "bond_order": 0.73, "charge": -0.92, "hydrogen_bonds_accepted": 0, "angle_from_the_leaving_atom": 117}, {"atoms": "Si6–F10", "group": "F", "length_ang": 2.158, "bond_order": 0.24, "charge": -0.7, "hydrogen_bonds_accepted": 1, "angle_from_the_leaving_atom": 86}]}, {"point": "intermediate 1", "what": "an adduct", "molecules": "Si₂H₆O₇F⁻", "free_energy_at_25_C_kJ_per_mol": {"ωB97M-V": -63.5, "PBE0-D3(BJ)": -59.8, "r²SCAN-D4": -70.4, "LC-ωPBE-D3(BJ)": -54.6, "CCSD(T)": -67.7, "ωB97M-V in C-PCM": -60.0}, "energy_without_thermal_terms_by_ωB97M-V_kJ_per_mol": -103.0, "centre": "Si6", "centre's_charge": 1.91, "centre's_neighbours": [{"atoms": "Si6–O5", "group": "O(Si), which leaves", "length_ang": 1.753, "bond_order": 0.53, "charge": -1.06, "hydrogen_bonds_accepted": 0}, {"atoms": "Si6–O7", "group": "OH", "length_ang": 1.697, "bond_order": 0.65, "charge": -0.9, "hydrogen_bonds_accepted": 1, "angle_from_the_leaving_atom": 91}, {"atoms": "Si6–O8", "group": "OH", "length_ang": 1.682, "bond_order": 0.69, "charge": -0.93, "hydrogen_bonds_accepted": 0, "angle_from_the_leaving_atom": 92}, {"atoms": "Si6–O9", "group": "OH", "length_ang": 1.685, "bond_order": 0.68, "charge": -0.93, "hydrogen_bonds_accepted": 0, "angle_from_the_leaving_atom": 91}, {"atoms": "Si6–F10", "group": "F", "length_ang": 1.744, "bond_order": 0.47, "charge": -0.67, "hydrogen_bonds_accepted": 0, "angle_from_the_leaving_atom": 179}]}, {"point": "saddle 2", "what": "Between the two ends of its descents, Si6–O5 breaks.", "unstable_mode_per_cm": "112i", "that_mode_mostly_changes": ["O5–Si6"], "free_energy_at_25_C_kJ_per_mol": {"ωB97M-V": -24.7, "PBE0-D3(BJ)": -23.4, "r²SCAN-D4": -33.7, "LC-ωPBE-D3(BJ)": -12.5, "CCSD(T)": -29.5, "ωB97M-V in C-PCM": -22.3}, "energy_without_thermal_terms_by_ωB97M-V_kJ_per_mol": -58.5, "centre": "Si6", "centre's_charge": 1.96, "centre's_neighbours": [{"atoms": "Si6–O5", "group": "O(Si), which leaves", "length_ang": 2.435, "bond_order": 0.17, "charge": -1.12, "hydrogen_bonds_accepted": 0}, {"atoms": "Si6–O7", "group": "OH", "length_ang": 1.632, "bond_order": 0.77, "charge": -0.94, "hydrogen_bonds_accepted": 0, "angle_from_the_leaving_atom": 89}, {"atoms": "Si6–O8", "group": "OH", "length_ang": 1.646, "bond_order": 0.73, "charge": -0.93, "hydrogen_bonds_accepted": 0, "angle_from_the_leaving_atom": 77}, {"atoms": "Si6–O9", "group": "OH", "length_ang": 1.646, "bond_order": 0.73, "charge": -0.93, "hydrogen_bonds_accepted": 0, "angle_from_the_leaving_atom": 77}, {"atoms": "Si6–F10", "group": "F", "length_ang": 1.633, "bond_order": 0.57, "charge": -0.62, "hydrogen_bonds_accepted": 0, "angle_from_the_leaving_atom": 172}]}, {"point": "the products' complex", "molecules": "SiH₄O₄ + SiH₂O₃F⁻", "free_energy_at_25_C_kJ_per_mol": {"ωB97M-V": -36.8, "PBE0-D3(BJ)": -41.5, "r²SCAN-D4": -51.1, "LC-ωPBE-D3(BJ)": -27.4, "CCSD(T)": -42.0, "ωB97M-V in C-PCM": -30.9}, "energy_without_thermal_terms_by_ωB97M-V_kJ_per_mol": -73.5, "centre": "Si6", "centre's_charge": 1.93, "centre's_neighbours": [{"atoms": "Si6–O5", "group": "OH(Si), which leaves", "length_ang": 3.489, "bond_order": 0, "charge": -0.97, "hydrogen_bonds_accepted": 0}, {"atoms": "Si6–O7", "group": "OH", "length_ang": 1.65, "bond_order": 0.71, "charge": -0.94, "hydrogen_bonds_accepted": 0}, {"atoms": "Si6–O8", "group": "O", "length_ang": 1.568, "bond_order": 1.04, "charge": -1.14, "hydrogen_bonds_accepted": 1}, {"atoms": "Si6–O9", "group": "OH", "length_ang": 1.668, "bond_order": 0.67, "charge": -0.91, "hydrogen_bonds_accepted": 1}, {"atoms": "Si6–F10", "group": "F", "length_ang": 1.624, "bond_order": 0.6, "charge": -0.6, "hydrogen_bonds_accepted": 0}]}], "barrier": {"at_25_C_kJ_per_mol": {"ωB97M-V": 39.7, "PBE0-D3(BJ)": 47.8, "r²SCAN-D4": 44.5, "LC-ωPBE-D3(BJ)": 48.8, "CCSD(T)": 38.2, "ωB97M-V in C-PCM": 41.8}, "range_over_the_methods_kJ_per_mol": 10.6, "that_range_as_percent_of_ωB97M-V's_barrier": 27, "by_ωB97M-V_it_runs": "from the reactants' complex to saddle 2", "its_parts_by_ωB97M-V_kJ_per_mol": {"energy_in_a_vacuum": 14.1, "the_continuum": 22.2, "zero_point_energy": 2.9, "thermal_enthalpy": -1.4, "minus_T_times_entropy": 2.0}, "the_same_rise_by_the_structures'_B3LYP-D4_kJ_per_mol": 57.5}, "rates": [{"celsius": 25, "barrier_by_ωB97M-V_kJ_per_mol": 39.7, "log10_of_the_rate_per_second_with_1_mol_per_L_of_etchant": {"ωB97M-V": 5.8, "PBE0-D3(BJ)": 4.4, "r²SCAN-D4": 5.0, "LC-ωPBE-D3(BJ)": 4.2, "CCSD(T)": 6.1, "ωB97M-V in C-PCM": 5.5}, "log10_of_the_dilute_rate_constant_from_the_separate_reactants_by_ωB97M-V_L_per_mol_s": "so high that the reactants' meeting would limit it"}, {"celsius": 80, "barrier_by_ωB97M-V_kJ_per_mol": 39.9, "log10_of_the_rate_per_second_with_1_mol_per_L_of_etchant": {"ωB97M-V": 7.0, "PBE0-D3(BJ)": 5.8, "r²SCAN-D4": 6.3, "LC-ωPBE-D3(BJ)": 5.6, "CCSD(T)": 7.3, "ωB97M-V in C-PCM": 6.7}}], "net_reaction": {"about": "That bond's reaction with the neutral reagent, between separate molecules in the continuum with no explicit water, each at 1 mol/L but for water, which is pure. Against eight measured equilibria, ωB97M-V's net reactions are 28 kJ/mol (109%) too favourable for the four in which HF replaces a borate's OH, and 6 (47%) off on average for the rest. Against the NBS tables (Wagman et al., J. Phys. Chem. Ref. Data 11, Suppl. 2, 1982), ωB97M-V in SMD hydrates a lone HF 14 kJ/mol (43%) too weakly, and a water 4 kJ/mol (16%) too strongly, which by itself makes the side with HF too high.", "smiles": "F + O[Si](O)(O)O[Si](O)(O)O >> O[Si](O)(O)F + O[Si](O)(O)O", "free_energy_at_25_C_kJ_per_mol": {"ωB97M-V": -34.1, "PBE0-D3(BJ)": -32.7, "r²SCAN-D4": -37.0, "LC-ωPBE-D3(BJ)": -31.2, "CCSD(T)": -33.4, "ωB97M-V in C-PCM": -30.8}, "energy_without_thermal_terms_by_ωB97M-V_kJ_per_mol": -21.6}, "starts_in_the_search": 12606, "series": ["Si–OSi(OH)₃, with OH or F on the centre, in which what changes is the number of F groups on the centre", "Si(OH)–OSi(OH)₃, with OH or OSi(OH)₃ on the centre, in which what changes is the number of OSi(OH)₃ groups on the centre", "Si(OH)₃ bound to another Si through O, in which what changes is the group that leaves", "Si(OH)₃ bound to a glass's dopant through O, in which what changes is the group that leaves", "Si–OSi(OH)₃, with OH or CH₃ on the centre, in which what changes is the number of CH₃ groups on the centre", "M(OH)₃–OM(OH)₃, in which what changes is the element M", "M(OH)₃–OSi(OH)₃, in which what changes is the element M", "Si(OH)₃–OSi(OH)₃ with each etchant"], "structures_ang": {"the separate cluster": ["O -1.557 0.473 2.389", "Si -0.546 -0.387 1.442", "O -1.241 -1.705 0.764", "O 0.661 -0.760 2.476", "O -0.027 0.503 0.187", "Si 0.542 0.548 -1.333", "O -0.601 0.223 -2.450", "O 1.672 -0.627 -1.416", "O 1.112 2.045 -1.658", "H -2.380 0.815 2.008", "H -1.608 -2.391 1.341", "H 1.400 -1.299 2.157", "H -1.300 0.872 -2.620", "H 2.145 -0.771 -2.250", "H 1.728 2.463 -1.038"], "the reactants' complex": ["O -1.944 -1.024 1.674", "Si -1.033 0.259 1.212", "O -0.696 1.096 2.583", "O -1.753 1.248 0.154", "O 0.309 -0.416 0.583", "Si 1.371 -0.523 -0.646", "O 2.360 0.774 -0.460", "O 0.624 -0.583 -2.080", "O 2.314 -1.853 -0.473", "F -1.495 0.704 -2.255", "H -2.803 -0.851 2.087", "H -0.304 1.977 2.494", "H -1.687 1.038 -0.848", "H 3.049 0.922 -1.125", "H -0.246 -0.053 -2.198", "H 1.935 -2.715 -0.704"], "saddle 1": ["O 2.792 0.768 0.801", "Si 1.595 0.551 -0.297", "O 1.785 1.888 -1.228", "O 1.780 -0.831 -1.144", "O 0.137 0.526 0.417", "Si -1.345 -0.191 0.535", "O -2.317 -0.014 -0.797", "O -2.126 0.893 1.561", "O -1.492 -1.474 1.570", "F -0.519 -1.750 -0.706", "H 2.929 0.079 1.468", "H 1.197 1.998 -1.989", "H 0.925 -1.360 -1.084", "H -2.041 -0.605 -1.514", "H -2.170 1.803 1.238", "H -1.130 -2.280 1.171"], "intermediate 1": ["O -2.193 0.321 0.358", "Si -1.077 -0.554 1.198", "O -0.836 0.108 2.685", "O -1.681 -2.022 1.628", "O 0.251 -0.679 0.304", "Si 1.064 0.282 -0.916", "O -0.420 0.612 -1.672", "O 1.992 -1.035 -1.399", "O 1.622 1.350 0.262", "F 1.875 1.215 -2.147", "H -1.815 0.582 -0.515", "H -0.461 1.001 2.715", "H -1.911 -2.636 0.916", "H -0.346 1.212 -2.427", "H 1.783 -1.824 -0.880", "H 2.155 2.067 -0.110"], "saddle 2": ["O -0.577 -0.169 2.761", "Si -0.318 0.670 1.355", "O -0.906 2.149 1.816", "O 1.332 0.795 1.106", "O -0.914 0.049 0.035", "Si 0.202 -0.940 -1.890", "O 1.635 -0.581 -1.195", "O -0.646 -2.205 -1.268", "O -0.646 0.303 -2.556", "F 0.746 -1.645 -3.258", "H -0.360 -1.112 2.745", "H -0.920 2.840 1.139", "H 1.916 1.039 1.839", "H 1.633 -0.086 -0.343", "H -1.089 -1.887 -0.458", "H -1.088 0.779 -1.827"], "the products' complex": ["O -0.868 -1.239 1.219", "Si -1.584 0.016 0.451", "O -0.727 1.411 0.723", "O -3.074 0.067 1.122", "O -1.660 -0.147 -1.158", "Si 1.827 -0.244 -1.066", "O 1.880 1.297 -0.479", "O 0.685 -0.574 -2.088", "O 1.750 -1.292 0.229", "F 3.321 -0.410 -1.679", "H 0.072 -1.395 0.972", "H -0.573 1.667 1.645", "H -3.706 0.730 0.810", "H 1.039 1.570 -0.056", "H -0.749 -0.318 -1.609", "H 2.367 -1.138 0.962"]}, "run_times": ["search by a learned potential (OrbMol-v2) plus a model of solvation, 2 runs (15 to 16 atoms): 152 to 917 s each on 16 vCPUs (AMD EPYC, Intel Xeon).", "convergence of saddles, with the descents to their ends, by B3LYP-D4 in C-PCM water, in PySCF, 2 runs (16 atoms): 271 to 316 s each on 8 vCPUs (AMD EPYC).", "relaxation of the lowest candidates by B3LYP-D4 in C-PCM water, in PySCF, 4 runs (15 to 16 atoms): 182 to 308 s each on 8 vCPUs (AMD EPYC, Intel Xeon).", "vibrations by B3LYP-D4 in C-PCM water, in PySCF, 6 runs (15 to 16 atoms): 172 to 366 s each on 16 vCPUs (AMD EPYC, Intel Xeon).", "relaxation of the lowest candidates by B3LYP-D4 in C-PCM water, in PySCF, 4 runs (1 to 9 atoms): 10 to 61 s each on 4 vCPUs (AMD EPYC).", "search by a learned potential (OrbMol-v2) plus a model of solvation, 3 runs (2 to 9 atoms): 11 to 208 s each on 4 vCPUs (AMD EPYC).", "vibrations by B3LYP-D4 in C-PCM water, in PySCF, 3 runs (2 to 9 atoms): 7 to 67 s each on 4 vCPUs (AMD EPYC).", "def2-TZVPD single points in PySCF, in four functionals in SMD water, and in ωB97M-V also in C-PCM and a vacuum, 10 runs (1 to 16 atoms): 8 to 458 s each on 4 vCPUs (AMD EPYC, Intel Xeon)."]}